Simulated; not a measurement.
{"material": "I4/mcm Ta₂Ni(101) on P6/mmm YSi₂(10-10)", "family": "joints between two conductors", "design": {"substrate": "YSi2 P6/mmm", "film": "Ta2Ni", "fit": 1}, "method": "One abrupt interface between two stoichiometric slabs in vacuum, at 0 K, with the film strained to the substrate. Indices are on the axes of each space group's standard setting. Each crystal was relaxed beforehand in r²SCAN+rVV10 in VASP. The learned potential PET-MAD ranked its faces and endings, and with D3 chose the arrangement, and but for magnetic metals and some other magnets set the film's thinning and inner displacements and each slab's far face, which DFT holds as they are. r²SCAN+rVV10 in our DFT code (PAW, 480 eV, dipole correction) relaxed up to 6 Å on each side of the interface, and the same atoms of each slab alone, for up to three pairs of endings. The values are those of the pair with the highest work of separation less the cost of its two cuts, which is the potential's less what the bare slabs gain in DFT.", "check_against_measurements": {"summary": "The works were compared with published values for 30 pairs. The 6 pairs of solid elements, whose values rest on estimated surface energies, were 0.27 J/m² off (root mean square), but the 24 of a metal on a carbide, nitride or boride, mostly measured as liquid drops and then raised by 28% (the median by which the solid metals' calculated surface energies exceed their liquids' measured surface tensions), were 1.3 J/m² too high on average, and their differences hardly beat predicting none (1.15 against 1.26 J/m²). The work functions of 41 faces, nearly all of elements, were 0.31 eV off, and 0.11 eV too low on average. Works between other compounds, and the distance, are unchecked. About a fifth of the library was added after this comparison: most of its magnets, ordered alloys and semimetals, every crystal of over 24 atoms, and those with Pr, Nd or a noble gas.", "properties": {"work of separation": {"bar": "missed, with an error in a change of 1.18 J/m², against a bar of 0.45 and 1.44 for predicting no change", "least_change_taken_as_resolved": "1.45 J/m²"}, "contact potential": {"bar": "missed, with an error in a change of 0.41 eV, against a bar of 0.30 and 0.82 for predicting no change", "least_change_taken_as_resolved": "0.45 eV"}}}, "warnings": ["Nothing tests how far the two crystals would react in time, or whether this interface could be grown. Other faces, endings or oxygen contents can give very different values."], "caution": "Some of these results are doubtful; see the notes after them.", "substrate": {"formula": "YSi2", "space_group": "P6/mmm", "lattice_lengths_A": [4.067, 4.067, 3.975], "face": "(10-10)", "cells_in_the_ending": 1, "outer_planes_before_relaxing": "Si, Y at 1.2 Å, Si at 2.3 Å", "on_the_relaxed_bare_face": "each element's outermost atom lies at a depth of 0.0 Å for Si and 1.1 Å for Y", "bare_work_function_eV": 4.59}, "film": {"formula": "Ta2Ni", "space_group": "I4/mcm", "lattice_lengths_A": [6.167, 6.167, 4.831], "face": "(101)", "cells_in_the_ending": 1, "outer_planes_before_relaxing": "Ta, Ni at 0.3 Å, Ta at 0.7 Å, Ta at 1.9 Å", "on_the_relaxed_bare_face": "each element's outermost atom lies at a depth of 0.0 Å for Ta and 0.1 Å for Ni", "note": "The lattice lengths are the unstrained crystal's, and the bare levels the strained film's.", "bare_work_function_eV": 4.43}, "fit": "4 cells of Ta₂Ni(101) on 6 of YSi₂(10-10), with [10-1] along [0001], in 97.0 Å² and 156 atoms; the film is strained by +1.5% and −1.1% in the plane and +0.0% along its normal", "values": {"work_of_separation_J_per_m2": 4.41, "shortest_distance_across_A": 2.16, "contact_potential_eV": -0.17}, "standard_errors": {}, "definitions": {"work_of_separation_J_per_m2": "The energy to part the interface into two relaxed slabs, with the film still strained.", "shortest_distance_across_A": "The shortest distance between an atom of the substrate and one of the film.", "contact_potential_eV": "The film's work function less the substrate's, on the bare faces that join."}, "search": ["the learned potential PET-MAD, with D3's dispersion, relaxed 30 placings of 3 pairs of endings, and has a work of separation of 4.55 J/m² for this one", "YSi₂ ends, before relaxing and in one cell of its face, in Si, Y at 1.2 Å, Si at 2.3 Å", "Ta₂Ni ends, before relaxing and in one cell of its face, in Ta, Ni at 0.3 Å, Ta at 0.7 Å, Ta at 1.9 Å"], "other_endings": ["in the same DFT with Ta₂Ni ending in Ni, Ta at 0.3 Å, Ta at 1.6 Å, Ni at 1.9 Å, which ranks 0.49 J/m² behind: contact potential −0.61 eV and work of separation 4.15 J/m², with a bare work function of 3.98 eV for Ta₂Ni and Ni–Si nearest across (its joined cell's furthest atom, of Si, moved 2.33 Å; less sure, for a rearranged joined cell and the start of a reaction or of mixing)", "in the same DFT with Ta₂Ni ending in Ta, Ta at 1.2 Å, Ni at 1.6 Å, Ta at 1.9 Å, which ranks 0.62 J/m² behind: contact potential −1.13 eV and work of separation 4.03 J/m², with a bare work function of 3.46 eV for Ta₂Ni and Ni–Si nearest across (its joined cell's furthest atom, of Si, moved 2.54 Å; less sure, for a rearranged joined cell)"], "bonding": "shortest distance across 2.16 Å (Ni–Si, the film's atom first); contacts within 1.17 times their covalent radii and 0.7 Å of both atoms' shortest: Ni–Si 7.2 per nm² at 2.16–2.45 Å, Ta–Si 24.7 per nm² at 2.56–2.90 Å, Ta–Y 4.1 per nm² at 3.09–3.42 Å", "structure": {"cell_A": [[7.951, 0.0, 0.0], [0.0, 12.2, 0.0], [0.0, 0.0, 40.32]], "symbols": "Si Y Si Si Y Si Si Y Si Si Y Si Si Y Si Si Y Si Si Y Si Si Y Si Si Y Si Si Y Si Si Y Si Si Y Si Si Y Si Si Y Si Si Y Si Si Y Si Si Y Si Si Y Si Si Y Si Si Y Si Si Y Si Si Y Si Si Y Si Si Y Si Ta Ni Ta Ta Ni Ta Ta Ni Ta Ta Ni Ta Ta Ni Ta Ta Ni Ta Ta Ni Ta Ta Ni Ta Ta Ni Ta Ta Ni Ta Ta Ni Ta Ta Ni Ta Ta Ni Ta Ta Ni Ta Ta Ni Ta Ta Ni Ta Ta Ni Ta Ta Ni Ta Ta Ni Ta Ta Ni Ta Ta Ni Ta Ta Ni Ta Ta Ni Ta Ta Ni Ta Ta Ni Ta Ta Ni Ta Ta Ni Ta Ta Ni Ta", "substrate_atoms": 72, "positions_from_the_learned_potential_A": [[1.99, 4.06, 7.13], [0.0, 2.03, 8.22], [1.99, 12.2, 9.41], [1.99, 2.03, 10.61], [7.95, 12.2, 11.81], [1.99, 2.03, 12.93], [1.99, 4.07, 14.1], [0.04, 2.05, 15.21], [2.06, 0.04, 16.42], [2.03, 2.07, 17.62], [0.02, 0.07, 18.58], [2.08, 1.25, 20.64], [1.99, 8.13, 7.13], [0.0, 6.1, 8.22], [1.99, 4.06, 9.41], [1.99, 6.1, 10.61], [7.95, 4.07, 11.81], [1.99, 6.1, 12.93], [1.99, 8.13, 14.1], [7.92, 6.07, 15.18], [2.01, 4.25, 16.45], [1.98, 5.87, 19.22], [7.95, 3.98, 18.52], [2.1, 7.49, 20.83], [1.99, 12.2, 7.13], [0.0, 10.17, 8.22], [1.99, 8.13, 9.41], [1.99, 10.16, 10.61], [7.95, 8.13, 11.81], [1.99, 10.17, 12.93], [1.99, 12.2, 14.1], [7.93, 10.18, 15.24], [1.87, 7.94, 16.46], [1.94, 10.15, 17.52], [7.89, 8.25, 18.84], [2.27, 10.61, 19.8], [5.96, 4.06, 7.13], [3.98, 2.03, 8.22], [5.96, 12.2, 9.41], [5.96, 2.03, 10.61], [3.97, 12.2, 11.81], [5.96, 2.03, 12.93], [5.96, 4.07, 14.1], [3.96, 2.05, 15.21], [6.01, 0.12, 16.42], [6.15, 2.02, 19.65], [4.15, 0.18, 18.63], [6.07, 4.27, 20.77], [5.96, 8.13, 7.13], [3.98, 6.1, 8.22], [5.96, 4.06, 9.41], [5.96, 6.1, 10.61], [3.97, 4.07, 11.81], [5.96, 6.1, 12.93], [5.96, 8.13, 14.1], [3.98, 6.11, 15.2], [5.96, 3.87, 16.44], [6.0, 6.09, 17.47], [4.03, 4.01, 18.59], [5.59, 6.4, 19.75], [5.96, 12.2, 7.13], [3.98, 10.17, 8.22], [5.96, 8.13, 9.41], [5.96, 10.16, 10.61], [3.97, 8.13, 11.81], [5.96, 10.17, 12.93], [5.96, 12.2, 14.1], [3.98, 10.18, 15.24], [5.97, 8.22, 16.43], [5.95, 10.24, 17.7], [3.84, 8.17, 18.46], [6.23, 10.32, 20.61], [1.0, 2.4, 33.19], [7.33, 0.41, 33.06], [1.78, 11.61, 32.57], [3.34, 1.32, 31.49], [5.78, 0.35, 31.13], [0.22, 1.31, 30.82], [1.8, 11.59, 29.6], [4.24, 0.34, 29.26], [6.67, 11.57, 28.9], [0.29, 1.31, 27.72], [2.72, 0.34, 27.37], [1.18, 10.46, 27.02], [6.72, 11.59, 25.82], [1.19, 0.35, 25.48], [3.64, 11.59, 25.1], [1.24, 10.46, 23.95], [7.58, 0.37, 23.54], [2.09, 1.3, 23.29], [3.67, 11.57, 21.96], [6.06, 0.32, 21.33], [0.5, 11.49, 21.5], [1.0, 8.5, 33.19], [7.33, 6.51, 33.06], [1.78, 5.51, 32.57], [3.34, 7.42, 31.49], [5.78, 6.45, 31.13], [0.22, 7.41, 30.82], [1.8, 5.49, 29.6], [4.24, 6.44, 29.26], [6.67, 5.47, 28.9], [0.29, 7.41, 27.72], [2.72, 6.44, 27.37], [1.18, 4.36, 27.02], [6.71, 5.48, 25.84], [1.2, 6.42, 25.51], [3.63, 5.46, 25.13], [1.25, 4.33, 23.88], [7.66, 6.41, 23.64], [2.17, 7.34, 23.37], [3.66, 5.47, 21.7], [6.17, 6.44, 21.8], [0.51, 5.47, 21.39], [4.97, 5.45, 33.19], [3.35, 3.46, 33.06], [5.75, 2.46, 32.57], [7.32, 4.37, 31.49], [1.8, 3.4, 31.13], [4.19, 4.36, 30.82], [5.78, 2.44, 29.6], [0.27, 3.39, 29.26], [2.7, 2.42, 28.9], [4.26, 4.36, 27.72], [6.7, 3.39, 27.37], [5.15, 1.31, 27.02], [2.74, 2.43, 25.81], [5.16, 3.37, 25.48], [7.6, 2.42, 25.11], [5.2, 1.29, 23.85], [3.61, 3.43, 23.53], [6.06, 4.31, 23.34], [7.64, 2.38, 21.87], [2.04, 3.41, 21.5], [4.37, 2.36, 21.44], [4.97, 11.55, 33.19], [3.35, 9.56, 33.06], [5.75, 8.56, 32.57], [7.32, 10.47, 31.49], [1.8, 9.5, 31.13], [4.19, 10.46, 30.82], [5.78, 8.54, 29.6], [0.27, 9.49, 29.26], [2.7, 8.52, 28.9], [4.26, 10.46, 27.72], [6.7, 9.49, 27.37], [5.15, 7.41, 27.02], [2.75, 8.54, 25.85], [5.17, 9.51, 25.49], [7.61, 8.53, 25.15], [5.21, 7.41, 23.98], [3.65, 9.5, 23.57], [6.06, 10.48, 23.29], [7.67, 8.51, 22.18], [2.14, 9.48, 21.68], [4.61, 8.44, 21.46]], "relaxed_positions_A": [[1.99, 4.06, 7.13], [0.0, 2.03, 8.22], [1.99, 12.2, 9.41], [1.99, 2.03, 10.61], [7.95, 12.2, 11.81], [1.99, 2.03, 12.93], [1.99, 4.07, 14.1], [0.05, 2.04, 15.17], [2.05, 0.04, 16.4], [2.02, 2.08, 17.62], [0.03, 0.09, 18.59], [2.06, 1.29, 20.65], [1.99, 8.13, 7.13], [0.0, 6.1, 8.22], [1.99, 4.06, 9.41], [1.99, 6.1, 10.61], [7.95, 4.07, 11.81], [1.99, 6.1, 12.93], [1.99, 8.13, 14.1], [7.92, 6.09, 15.16], [2.01, 4.25, 16.42], [2.02, 5.85, 19.3], [7.94, 4.02, 18.51], [2.08, 7.53, 20.84], [1.99, 12.2, 7.13], [0.0, 10.17, 8.22], [1.99, 8.13, 9.41], [1.99, 10.16, 10.61], [7.95, 8.13, 11.81], [1.99, 10.17, 12.93], [1.99, 12.2, 14.1], [7.95, 10.19, 15.22], [1.92, 8.02, 16.42], [1.99, 10.19, 17.57], [7.93, 8.25, 18.78], [2.27, 10.55, 19.86], [5.96, 4.06, 7.13], [3.98, 2.03, 8.22], [5.96, 12.2, 9.41], [5.96, 2.03, 10.61], [3.97, 12.2, 11.81], [5.96, 2.03, 12.93], [5.96, 4.07, 14.1], [3.95, 2.04, 15.17], [6.0, 0.12, 16.42], [6.13, 2.02, 19.66], [4.1, 0.18, 18.65], [6.04, 4.25, 20.79], [5.96, 8.13, 7.13], [3.98, 6.1, 8.22], [5.96, 4.06, 9.41], [5.96, 6.1, 10.61], [3.97, 4.07, 11.81], [5.96, 6.1, 12.93], [5.96, 8.13, 14.1], [4.0, 6.1, 15.16], [5.97, 3.88, 16.4], [5.99, 6.11, 17.47], [4.04, 4.03, 18.55], [5.74, 6.4, 19.8], [5.96, 12.2, 7.13], [3.98, 10.17, 8.22], [5.96, 8.13, 9.41], [5.96, 10.16, 10.61], [3.97, 8.13, 11.81], [5.96, 10.17, 12.93], [5.96, 12.2, 14.1], [3.98, 10.18, 15.21], [5.98, 8.24, 16.41], [5.96, 10.26, 17.71], [3.87, 8.11, 18.47], [6.23, 10.33, 20.62], [0.92, 2.38, 33.26], [7.25, 0.39, 33.12], [1.7, 11.58, 32.64], [3.26, 1.29, 31.56], [5.7, 0.32, 31.2], [0.14, 1.29, 30.89], [1.72, 11.57, 29.66], [4.16, 0.32, 29.33], [6.59, 11.54, 28.97], [0.21, 1.29, 27.79], [2.64, 0.32, 27.44], [1.1, 10.44, 27.09], [6.68, 11.59, 25.87], [1.15, 0.34, 25.52], [3.6, 11.59, 25.16], [1.22, 10.44, 24.0], [7.57, 0.37, 23.59], [2.08, 1.3, 23.32], [3.66, 11.58, 21.99], [6.04, 0.32, 21.37], [0.5, 11.5, 21.54], [0.92, 8.48, 33.26], [7.25, 6.49, 33.12], [1.7, 5.48, 32.64], [3.26, 7.39, 31.56], [5.7, 6.42, 31.2], [0.14, 7.39, 30.89], [1.72, 5.47, 29.66], [4.16, 6.42, 29.33], [6.59, 5.44, 28.97], [0.21, 7.39, 27.79], [2.64, 6.42, 27.44], [1.1, 4.34, 27.09], [6.67, 5.46, 25.9], [1.15, 6.41, 25.56], [3.6, 5.45, 25.2], [1.19, 4.35, 23.91], [7.62, 6.41, 23.68], [2.12, 7.32, 23.39], [3.64, 5.5, 21.67], [6.08, 6.42, 21.93], [0.45, 5.52, 21.4], [4.89, 5.43, 33.26], [3.27, 3.44, 33.12], [5.67, 2.43, 32.64], [7.24, 4.34, 31.56], [1.72, 3.37, 31.2], [4.11, 4.34, 30.89], [5.7, 2.42, 29.66], [0.19, 3.37, 29.33], [2.62, 2.39, 28.97], [4.18, 4.34, 27.79], [6.62, 3.37, 27.44], [5.07, 1.29, 27.09], [2.69, 2.43, 25.86], [5.11, 3.35, 25.53], [7.57, 2.42, 25.16], [5.18, 1.28, 23.89], [3.59, 3.45, 23.59], [6.03, 4.28, 23.37], [7.63, 2.39, 21.9], [2.0, 3.43, 21.6], [4.32, 2.38, 21.48], [4.89, 11.53, 33.26], [3.27, 9.54, 33.12], [5.67, 8.53, 32.64], [7.24, 10.44, 31.56], [1.72, 9.47, 31.2], [4.11, 10.44, 30.89], [5.7, 8.52, 29.66], [0.19, 9.47, 29.33], [2.62, 8.49, 28.97], [4.18, 10.44, 27.79], [6.62, 9.47, 27.44], [5.07, 7.39, 27.09], [2.72, 8.53, 25.9], [5.14, 9.51, 25.54], [7.57, 8.51, 25.2], [5.16, 7.42, 24.03], [3.62, 9.49, 23.63], [6.02, 10.48, 23.31], [7.64, 8.49, 22.18], [2.12, 9.49, 21.78], [4.59, 8.46, 21.49]], "largest_force_eV_per_A": 0.042}, "notes_on_the_results": {"warnings": ["The joined cell has rearranged, moving an atom of Si in YSi₂ by 2.4 Å, and another search could end elsewhere.", "The crystals have begun to react or mix, and the values include that. These atoms have lost at least half of their shortest bonds to their own crystal, and are bonded to the other: 2 Si of YSi₂ (from Si to Ni) and 1 Si of YSi₂ (from Si to Ta)."]}, "run_times": ["structure search with the learned potential PET-MAD and D3 (156 atoms): 309 s on 16 vCPUs (AMD EPYC).", "r²SCAN+rVV10 relaxation of a slab in our DFT code, 7 runs (72 to 156 atoms): 104 to 718 s each on 16 vCPUs (AMD EPYC, Intel Xeon).", "r²SCAN+rVV10 single point of a slab in our DFT code, 3 runs (156 atoms): 220 to 468 s each on 60 vCPUs (Intel Xeon).", "r²SCAN+rVV10 single point of a slab in our DFT code, 4 runs (72 to 84 atoms): 67 to 286 s each on 16 vCPUs (Intel Xeon)."]}